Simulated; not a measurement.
{"step": "Ru(acac)3* → Ru(CH3C(O)CHC(CH2)O)(acac)2* + H*", "covered_by": "acac*, 1 in the cell, or 0.6 a nm²", "abbreviations": {"acac": "acetylacetonate, C5H7O2"}, "face": "Ru(0001)", "about": "Part of a network of reactions for the thermal atomic layer deposition of Ru on itself. The slab was cut from the crystal at rev-vdW-DF2's lattice (a = 2.711, c = 4.276 Å), and is 6.4 Å thick, with its lowest 50% of atoms held. In rev-vdW-DF2's tests of this slab with Cl, CO and an adatom, a finer k-mesh than the energies' moved an energy of adsorption by up to 0.01 eV (0.5%), a wider cell (where the site was the same) by 0.01 eV (0.6%), and more held layers by 0.07 eV (3.3%), where the percentages are of those energies' mean size.", "method": "Plane-wave PAW DFT in our DFT code. rev-vdW-DF2 made the structures and vibrations, from starts that learned potentials proposed, and r²SCAN+rVV10, optB88-vdW and RPBE are single points on those structures. optB88-vdW is close kin to rev-vdW-DF2, so their agreement shows little. RPBE has no dispersion, so it binds large fragments too weakly, to the slab and to each other. A star marks what is adsorbed. Energies are electronic, with no zero-point energy unless they say so. PET-MAD ran with D3 dispersion. The slab is Ru100, with its lowest 50 atoms held, in a cell of 1.59 nm² by 27.5 Å, with a dipole correction. Its k-mesh is 2×2 shifted for structures and 3×3 shifted for energies, which are extrapolated from a Gaussian smearing of 0.2 eV. Each energy had a search for lower electronic states. rev-vdW-DF2's also tested for a magnet, and the other methods have spin only where it found one. In a bond or a structure the slab's atoms are marked (s) and the layer's (l), and z is from the slab's highest atom under the layer alone. Atoms count as bonded within 1.22 times the sum of their covalent radii plus 0.1 Å, and hollows of different stacking aren't told apart. Wavenumbers are with the slab held still, so by the reduced mass the stretch of a bond to one of its atoms is too low, by up to about half where that atom is much the lighter. The layer is held still too, so the stretch of a heavy atom's bond to one of its light atoms can be several times too low. The layer's copies are spectators, and whatever the equation names is added to them. Every structure has that same count, which stay whole on the slab but are arranged anew, and its energy is taken against the layer alone, as its own search arranged it, which needn't be the lowest way. What is added can squeeze the spectators into the rest of a small cell, which can cost more than on a wide face at this coverage. Only a metal atom that is added, bare or in a complex, may bond to spectators, and not if one of its ligands is their like. Any other bond to one counts as another species, and so as another step. Whether such a layer would form, or last at a process's temperature, isn't tested here. Each reactant and product is at its lowest found, in a cell of its own with the whole layer. But Ru(acac)3* was sought by landing the free molecule, so a lower form may lie behind a barrier. A path may pass through such a form, and the values still count from the given one.", "the_layer_alone_in_rev-vdW-DF2": {"copies_by_their_bonds": {"C to 1 Ru (×2); C to 2 Ru; O to 2 Ru (×2)": 1}}, "search": "The learned potential PET-MAD began 18 scans and 40 guesses with the bonds half made, tried tops in 64 further arrangements of the spectators, and refined the lowest. DFT tried 3 of its lowest paths, and a lower one may exist. Moves between sites, of the spectators too, are taken to be faster than the step.", "known_errors": ["Against 15 barriers of small molecules on Ru, Rh, Ir and NiAl, derived from measurements (three are those of functionals that match molecular beams, one of them RPBE), the mean absolute error was 0.41 eV (46% of the mean size) in rev-vdW-DF2, 0.50 (55%) in r²SCAN+rVV10, 0.35 (39%) in optB88-vdW and 0.16 (18%) in RPBE. On average rev-vdW-DF2 put the 7 from the gas 0.56 eV (77%) too low, the 5 splittings on the surface 0.29 eV (31%) too low and the 3 recombinations 0.28 eV (22%) too high. In rev-vdW-DF2, 29 differences between them of over 0.2 eV (0.87 on average) were 58% off, and 86% had the right sign. So rev-vdW-DF2 missed our pass mark (0.2 eV and 25%, with differences under 50% off and 85% right in sign). RPBE met it. Trends between faces are barely tested. No measured case had a halogen, a precursor or a large ligand, or was on Mo or a silicide.", "In all 26 whole reactions that were checked against tabulated enthalpies (of metal halides, carbonyls and RuO₄), all four methods put the way from the gaseous precursor to the film too far uphill, by a mean 1.6 to 1.9 eV a molecule (47% to 57% of the mean size). Their spread doesn't show this error, and how it's shared among the steps is unknown.", "That check is of clean faces. Among spectators only two values were checked, water's binding among O on Ru and CO's barrier to burning among O on Rh (with 0.44 of a layer, against the measured 0.5), and the mean absolute error was 0.18 eV (20% of the mean size) in rev-vdW-DF2, 0.33 (37%) in r²SCAN+rVV10, 0.18 (21%) in optB88-vdW and 0.27 (30%) in RPBE. These are too few for a pass.", "A lower arrangement may exist. A fragment that is no step's reactant has seldom had such a start.", "Of 161 random states and tops on covered faces, a search twice as long from another seed found one lower by over 0.1 eV for 29 (18%), by 1.12 eV at most, and only a higher one for 25. It found one for 1 of the 2 that had none.", "In 14 random cases with no spin in the narrower cells, VASP's r²SCAN+rVV10 gave the saddles' heights over their two ends within 0.008 eV of this program's on average (1.0% of their mean size), and 0.04 eV at worst."], "outcome": "The top is a saddle that was converged on DFT's forces, with a negative curvature along its mode. DFT relaxations from its two sides gave the structures before and after it. Those could stop at 0.05 eV/Å, so either may be a shelf and no true minimum.", "top_above_the_reactants_eV": {"covered": {"rev-vdW-DF2": 0.16, "r²SCAN+rVV10": 0.05, "optB88-vdW": 0.26, "RPBE": 0.21, "range": "0.21 eV, 124% of their mean size (0.21 eV without RPBE)"}, "clean": {"rev-vdW-DF2": 0.24, "r²SCAN+rVV10": 0.13, "optB88-vdW": 0.34, "RPBE": 0.28}}, "top_above_the_free_molecule_eV": {"covered": {"rev-vdW-DF2": -3.02, "r²SCAN+rVV10": -3.65, "optB88-vdW": -2.97, "RPBE": 1.54, "range": "5.19 eV, 186% of their mean size (0.68 eV without RPBE)", "signs": "differ, but only by RPBE's"}, "clean": {"rev-vdW-DF2": -3.06, "r²SCAN+rVV10": -3.75, "optB88-vdW": -2.89, "RPBE": 1.29}}, "rise_of_the_top_from_the_clean_face_eV": {"rev-vdW-DF2": 0.04, "r²SCAN+rVV10": 0.1, "optB88-vdW": -0.09, "RPBE": 0.25, "range": "0.34 eV, 283% of their mean size (0.19 eV without RPBE)", "signs": "differ"}, "rates": {"about": "By transition-state theory, at kT/h over the highest in free energy of the top and the two sides, with no tunnelling, diffusion or count of equivalent paths. Where two fragments meet, a constant is per site, and is to be multiplied by both coverages. The adsorbate's atoms vibrate harmonically on a rigid slab, with imaginary modes and those under 50 cm⁻¹ raised to that, which understates the entropy of what is loosely bound. They leave out the layer's own vibrations and the entropy of its arrangements. The products apart have no energy here, so no rise to them is counted.", "°C": [200, 300, 400], "forward": {"rev-vdW-DF2_zero_point_change_to_the_top_eV": -0.13, "rev-vdW-DF2_prefactor_over_the_top_at_300_°C_per_s": "7.2e+12", "log10_rate_constant_per_s": {"rev-vdW-DF2": [12.5, 12.6, 12.7], "r²SCAN+rVV10": [13.0, 13.1, 13.1], "optB88-vdW": [11.4, 11.7, 11.9], "RPBE": [12.0, 12.2, 12.3], "range": [1.6, 1.4, 1.2], "range_without_RPBE": [1.6, 1.4, 1.2]}}, "from_the_gas": {"about": "Of an ideal gas that is trapped at every collision, and then either leaves or takes this step, on 15 sites a nm². It assumes a free way to where the path begins, which may be a ready hole in the layer, so the real chance may be orders of magnitude lower.", "collisions_per_site_and_s_at_10_Pa": [4000.0, 3700.0, 3400.0], "log10_chance_per_collision_if_the_way_in_is_free": {"rev-vdW-DF2": [0.0, 0.0, 0.0], "r²SCAN+rVV10": [0.0, 0.0, 0.0], "optB88-vdW": [0.0, 0.0, 0.0], "RPBE": [-24.8, -22.2, -20.4], "range": [24.8, 22.2, 20.4], "range_without_RPBE": [0.0, 0.0, 0.0]}}}, "in_rev-vdW-DF2": {"apart": {"Ru(acac)3*": "Ru to 1 Ru; C to 1 Ru (×5); O to 1 Ru (×3)"}, "along_the_path": {"before": {"eV_against_the_top_on_the_structures_mesh": -0.05, "parting_C2–H4_Å": 1.2, "bonded": "C to 1 Ru (×6); H to 1 Ru; O to 1 Ru (×3)"}, "top": {"eV_against_the_top_on_the_structures_mesh": 0.0, "parting_C2–H4_Å": 1.42, "bonded": "C to 1 Ru (×6); H to 1 Ru; O to 1 Ru (×3)"}, "after": {"eV_against_the_top_on_the_structures_mesh": -0.5, "parting_C2–H4_Å": 2.26, "bonded": "C to 1 Ru (×5); H to 3 Ru; O to 1 Ru (×3)"}}, "at_the_top": {"bonds_to_the_slab_Å": {"C2–Ru(s)": [2.3], "H4–Ru(s)": [1.73], "C6–Ru(s)": [2.34], "O7–Ru(s)": [2.08], "C8–Ru(s)": [2.19], "C10–Ru(s)": [2.48], "O15–Ru(s)": [2.15], "C34–Ru(s)": [2.17], "O35–Ru(s)": [2.02], "C36–Ru(s)": [2.25]}, "own_bonds_Å": {"C2–C6": 1.45, "Ru1–O7": 2.06, "C6–O7": 1.37, "C6–C8": 1.46, "C8–C10": 1.43, "C10–C11": 1.51, "Ru1–O15": 2.12, "C10–O15": 1.36, "C16–C20": 1.51, "Ru1–O21": 2.0, "C20–O21": 1.28, "C20–C22": 1.41, "C22–C24": 1.4, "C24–C25": 1.51, "Ru1–O29": 2.01, "C24–O29": 1.29, "C30–C34": 1.52, "Ru1–O35": 2.07, "C34–O35": 1.42, "C34–C36": 1.51, "C36–C38": 1.45, "C38–C39": 1.5, "Ru1–O43": 2.03, "C38–O43": 1.27}, "bader_charge_e": -1.14, "bader_charges_e": {"Ru1": 1.46, "C2": -0.09, "C6": 0.48, "O7": -1.03, "C8": -0.09, "C10": 0.51, "C11": -0.0, "O15": -1.04, "C16": 0.02, "C20": 0.75, "O21": -1.05, "C22": -0.06, "C24": 0.71, "C25": 0.02, "O29": -1.07, "C30": 0.03, "C34": 0.34, "O35": -0.98, "C36": -0.17, "C38": 0.78, "C39": -0.0, "O43": -1.07}, "work_function_eV": {"the_layer_alone": 4.77, "with_it": 3.78}, "wavenumbers_cm-1": "741i 23 47 53 60 69 83 84 96 102 105 110 117 140 167 175 180 192 207 221 232 242 247 247 250 258 261 267 284 295 312 326 329 341 381 384 411 425 429 445 451 471 489 520 532 536 546 577 595 608 612 645 669 676 680 765 777 787 819 841 864 888 918 926 930 936 967 989 989 993 1000 1009 1014 1015 1015 1054 1057 1080 1110 1128 1160 1182 1222 1254 1260 1265 1296 1334 1334 1344 1348 1351 1363 1393 1394 1399 1409 1415 1416 1417 1419 1421 1427 1443 1448 1478 1501 1523 1659 2703 2727 2894 2896 2908 2945 2949 2978 2982 2993 2999 3007 3012 3026 3039 3041 3044 3047 3073 3105", "to_the_nearest_spectators_Å": ["H3–H(l) 2.31"], "structure_Å": "Ru1 0.00 0.00 2.88; C2 1.70 -3.72 2.32; H3 2.62 -4.03 2.83; H4 1.70 -4.76 1.34; H5 0.79 -4.07 2.82; C6 1.65 -2.32 1.95; O7 0.40 -1.75 1.89; C8 2.84 -1.48 2.08; H9 3.71 -1.97 2.53; C10 2.88 -0.05 2.09; C11 4.09 0.62 2.68; H12 4.94 -0.06 2.79; H13 3.79 1.03 3.67; H14 4.42 1.52 2.10; O15 1.79 0.77 2.04; C16 0.08 3.21 5.72; H17 -0.92 3.15 6.19; H18 0.01 3.98 4.94; H19 0.81 3.50 6.47; C20 0.41 1.88 5.09; O21 -0.28 1.60 4.05; C22 1.39 1.05 5.67; H23 1.88 1.42 6.57; C24 1.69 -0.25 5.27; C25 2.67 -1.09 6.06; H26 2.18 -2.03 6.36; H27 3.03 -0.57 6.95; H28 3.53 -1.36 5.43; O29 1.21 -0.86 4.24; C30 -3.51 1.57 2.99; H31 -3.33 2.64 2.83; H32 -3.09 1.29 3.98; H33 -4.59 1.40 3.00; C34 -2.84 0.74 1.91; O35 -1.45 1.06 1.85; C36 -3.10 -0.74 1.96; H37 -4.21 -0.93 1.99; C38 -2.51 -1.52 3.02; C39 -3.13 -2.82 3.45; H40 -2.77 -3.63 2.79; H41 -4.23 -2.79 3.35; H42 -2.84 -3.06 4.48; O43 -1.48 -1.15 3.67; Ru(s) 1.77 -3.64 0.03; Ru(s) 0.37 -1.31 -0.14; Ru(s) 3.17 -1.24 -0.07; Ru(s) 1.77 1.07 -0.08; Ru(s) -3.63 1.11 -0.08; Ru(s) -0.98 1.07 -0.12; Ru(s) -2.35 -1.30 -0.09; H(l) 4.17 -5.73 2.64"}}, "notes": ["In RPBE the reactant lies above the free molecule at this structure, so barriers and rates from that state mean little there."], "doubts": ["The barrier to getting through the layer from the gas has no estimate here, and may be what limits this step."], "run_times": ["a search for a fragment's layers with the learned potential PET-MAD (226 atoms): 8,138 s on 16 vCPUs (AMD EPYC).", "anneals by molecular dynamics, and relaxations with a learned potential, and not DFT (114 atoms): 124 s on one shared H100.", "relaxations with a learned potential, and not DFT (114 atoms): 2 s on one shared H100.", "rev-vdW-DF2 relaxation of a slab in our DFT code, 5 runs (114 atoms): 193 to 649 s each on 16 vCPUs (AMD EPYC).", "rev-vdW-DF2 single point on a slab in our DFT code, with a search for lower electronic states, 2 runs (114 atoms): 70 to 1,397 s each on 16 vCPUs (AMD EPYC, Intel Xeon).", "a search for a fragment's poses with the learned potential PET-MAD (143 atoms): 813 s on 16 vCPUs (AMD EPYC).", "a search for a step's saddles with the learned potential PET-MAD, 2 runs (143 to 157 atoms): 2,265 to 2,492 s each on 16 vCPUs (AMD EPYC).", "a search for a fragment's poses among spectators with the learned potential PET-MAD (157 atoms): 1,818 s on 16 vCPUs (Intel Xeon).", "rev-vdW-DF2 search for a saddle and its ends in our DFT code, with the learned potential PET-MAD choosing the steps (157 atoms): 5,719 s on 16 vCPUs (AMD EPYC).", "r²SCAN+rVV10 single point on a slab in our DFT code, with a search for lower electronic states, 2 runs (114 to 157 atoms): 558 to 623 s each on 16 vCPUs (AMD EPYC).", "optB88-vdW single point on a slab in our DFT code, with a search for lower electronic states, 2 runs (114 to 157 atoms): 171 to 311 s each on 16 vCPUs (AMD EPYC, Intel Xeon).", "RPBE single point on a slab in our DFT code, with a search for lower electronic states, 2 runs (114 to 157 atoms): 125 to 135 s each on 16 vCPUs (AMD EPYC).", "rev-vdW-DF2 single point on a slab in our DFT code, with a search for lower electronic states (157 atoms): 961 s on 32 vCPUs (Intel Xeon).", "a run of our DFT code that needed more memory, 8 runs (157 atoms): 808 to 3,914 s each on 16 vCPUs (AMD EPYC, Intel Xeon).", "rev-vdW-DF2 force constants of an adsorbate by finite differences in our DFT code, 8 runs (157 atoms): 1,411 to 7,860 s each on 32 vCPUs (AMD EPYC, Intel Xeon)."]}